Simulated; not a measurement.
{"material": "amorphous Sn₀.₈Hf₀.₂O₂ on 4H-SiC", "family": "amorphous insulators on GaN and silicon carbide", "design": {"channel": "4H-SiC", "host": "Sn", "guest": "Hf", "share": 0.2, "nitrogen": 0}, "what": "one periodic stack of amorphous Sn₀.₈Hf₀.₂O₂ and 4H-SiC(0001), with two interfaces", "formula": "Hf7Sn28C120H24O82Si120", "method": "Quenched from the melt with the learned potential PET-MAD, and partly relaxed in r²SCAN with the channel's inner planes held. The barriers use this stack's line-up, HSE06 edges for the channel, and dielectric-dependent PBE0 edges for the vibrating glass. The channel is two mirrored halves, whose backs are capped with hydrogen and face each other across a gap.", "check_against_measurements": {"summary": "Barriers for holes were compared with 18 photoemission values from three groups, mostly of simple oxides on GaN. A change of insulator within one group's values was 0.63 eV off, against 1.03 eV for predicting no change, but among the metal oxides alone it was hardly better than predicting no change. Barriers for electrons failed the same check (1.6 eV off, no better than no change), and oxynitrides, the interface's own dipole and the other properties are unchecked.", "properties": {"barrier for holes": {"bar": "missed, with an error in a change of 0.63 eV, where 0.5 was allowed and predicting no change gives 1.03", "least_change_taken_as_resolved": "0.65 eV"}}, "failed": {"barrier for electrons": "an error in a change of 1.63 eV, against a bar of 0.50 and 1.60 for predicting no change"}}, "known_limit": "Against 12 measured cases on GaN and SiC, ten of this method's conduction edges were within about 0.8 eV, as often high as low. MgO's was about 3 eV too low, and that of an oxide of Al and Ti 1.5 eV too high. So a change in the barrier for electrons between insulators was no better than predicting none.", "caveats": ["By our own rule, a cell is partly crystallised if its cations' strongest Bragg peak is over half a perfect crystal's. Glassy ones have 0.15 to 0.4 of it, and some lie between.", "The hybrid's gaps of these glasses can miss those of real films by about 2 eV either way. Silica's is 9.9 eV against a measured 8.9 (Afanas'ev and Stesmans, 2000), and MgO's barriers on GaN are 2.3 eV for holes and 0.1 for electrons, against a measured 1.2 and 2.8 (Supardan and colleagues, 2019)."], "quench_ps": 13.8, "partly_crystallised": false, "strongest_bragg_peak_of_the_cations": 0.334, "barriers_ev": {"electrons": -1.446, "holes": 1.913}, "r2scan_gap_at_one_k_point_ev": 0.649, "largest_force_left_ev_angstrom": 0.489, "structure_from_learned_potential": {"lattice_angstrom": [[9.228, 5.328, 0.0], [-9.228, 5.328, 0.0], [0.0, 0.0, 45.535]], "sites_fractional": [["Si", 0.9967, 0.5008, 0.6027], ["Si", 0.1643, 0.8316, 0.6027], ["Si", 0.0016, 0.0019, 0.6006], ["Si", 0.1643, 0.3331, 0.6017], ["Si", 0.333, 0.6662, 0.602], ["Si", 0.3305, 0.1675, 0.6033], ["Si", 0.505, 0.5007, 0.6043], ["Si", 0.6676, 0.8332, 0.6017], ["Si", 0.4982, 0.0006, 0.6013], ["Si", 0.6651, 0.3314, 0.603], ["Si", 0.8341, 0.6689, 0.6013], ["Si", 0.8311, 0.1645, 0.601], ["C", 0.1646, 0.6651, 0.5883], ["C", 0.3308, 0.0003, 0.5887], ["C", 0.1673, 0.1688, 0.5877], ["C", 0.3349, 0.4992, 0.5894], ["C", 0.5002, 0.834, 0.5882], ["C", 0.4993, 0.332, 0.5891], ["C", 0.6664, 0.6668, 0.588], ["C", 0.8335, 1.0, 0.5875], ["C", 0.6654, 0.1662, 0.588], ["C", 0.8307, 0.4989, 0.5884], ["C", 0.0013, 0.8349, 0.5876], ["C", 0.998, 0.3342, 0.5883], ["Si", 0.166, 0.6663, 0.5469], ["Si", 0.3326, 0.0001, 0.547], ["Si", 0.1672, 0.1672, 0.5465], ["Si", 0.334, 0.4998, 0.5473], ["Si", 0.5, 0.8334, 0.5468], ["Si", 0.4998, 0.3332, 0.5474], ["Si", 0.6662, 0.6663, 0.5468], ["Si", 0.8332, 0.9998, 0.5463], ["Si", 0.6662, 0.1667, 0.5466], ["Si", 0.8326, 0.4995, 0.5469], ["Si", 0.0005, 0.8336, 0.5465], ["Si", 0.9998, 0.3338, 0.5467], ["C", 0.1667, 0.5, 0.5328], ["C", 0.3333, 0.8333, 0.5328], ["C", 0.1667, 1.0, 0.5328], ["C", 0.3333, 0.3333, 0.5328], ["C", 0.5, 0.6667, 0.5328], ["C", 0.5, 0.1667, 0.5328], ["C", 0.6667, 0.5, 0.5328], ["C", 0.8333, 0.8333, 0.5328], ["C", 0.6667, 1.0, 0.5328], ["C", 0.8333, 0.3333, 0.5328], ["C", 0.0, 0.6667, 0.5328], ["C", 0.0, 0.1667, 0.5328], ["Si", 0.1667, 0.5, 0.4912], ["Si", 0.3333, 0.8333, 0.4912], ["Si", 0.1667, 1.0, 0.4912], ["Si", 0.3333, 0.3333, 0.4912], ["Si", 0.5, 0.6667, 0.4912], ["Si", 0.5, 0.1667, 0.4912], ["Si", 0.6667, 0.5, 0.4912], ["Si", 0.8333, 0.8333, 0.4912], ["Si", 0.6667, 1.0, 0.4912], ["Si", 0.8333, 0.3333, 0.4912], ["Si", 0.0, 0.6667, 0.4912], ["Si", 0.0, 0.1667, 0.4912], ["C", 0.1667, 0.6667, 0.4774], ["C", 0.3333, 0.0, 0.4774], ["C", 0.1667, 0.1667, 0.4774], ["C", 0.3333, 0.5, 0.4774], ["C", 0.5, 0.8333, 0.4774], ["C", 0.5, 0.3333, 0.4774], ["C", 0.6667, 0.6667, 0.4774], ["C", 0.8333, 0.0, 0.4774], ["C", 0.6667, 0.1667, 0.4774], ["C", 0.8333, 0.5, 0.4774], ["C", 0.0, 0.8333, 0.4774], ["C", 0.0, 0.3333, 0.4774], ["Si", 0.1667, 0.6667, 0.4359], ["Si", 0.3333, 0.0, 0.4359], ["Si", 0.1667, 0.1667, 0.4359], ["Si", 0.3333, 0.5, 0.4359], ["Si", 0.5, 0.8333, 0.4359], ["Si", 0.5, 0.3333, 0.4359], ["Si", 0.6667, 0.6667, 0.4359], ["Si", 0.8333, 0.0, 0.4359], ["Si", 0.6667, 0.1667, 0.4359], ["Si", 0.8333, 0.5, 0.4359], ["Si", 0.0, 0.8333, 0.4359], ["Si", 0.0, 0.3333, 0.4359], ["C", 1.0, 0.5, 0.4222], ["C", 0.1667, 0.8333, 0.4222], ["C", 0.0, 0.0, 0.4222], ["C", 0.1667, 0.3333, 0.4222], ["C", 0.3333, 0.6667, 0.4222], ["C", 0.3333, 0.1667, 0.4222], ["C", 0.5, 0.5, 0.4222], ["C", 0.6667, 0.8333, 0.4222], ["C", 0.5, 1.0, 0.4222], ["C", 0.6667, 0.3333, 0.4222], ["C", 0.8333, 0.6667, 0.4222], ["C", 0.8333, 0.1667, 0.4222], ["Si", 1.0, 0.5, 0.3806], ["Si", 0.1667, 0.8333, 0.3806], ["Si", 0.0, 0.0, 0.3806], ["Si", 0.1667, 0.3333, 0.3806], ["Si", 0.3333, 0.6667, 0.3806], ["Si", 0.3333, 0.1667, 0.3806], ["Si", 0.5, 0.5, 0.3806], ["Si", 0.6667, 0.8333, 0.3806], ["Si", 0.5, 1.0, 0.3806], ["Si", 0.6667, 0.3333, 0.3806], ["Si", 0.8333, 0.6667, 0.3806], ["Si", 0.8333, 0.1667, 0.3806], ["C", 0.1667, 0.6667, 0.3668], ["C", 0.3333, 0.0, 0.3668], ["C", 0.1667, 0.1667, 0.3668], ["C", 0.3333, 0.5, 0.3668], ["C", 0.5, 0.8333, 0.3668], ["C", 0.5, 0.3333, 0.3668], ["C", 0.6667, 0.6667, 0.3668], ["C", 0.8333, 0.0, 0.3668], ["C", 0.6667, 0.1667, 0.3668], ["C", 0.8333, 0.5, 0.3668], ["C", 0.0, 0.8333, 0.3668], ["C", 0.0, 0.3333, 0.3668], ["H", 0.1667, 0.6667, 0.3433], ["H", 0.3333, 0.0, 0.3433], ["H", 0.1667, 0.1667, 0.3433], ["H", 0.3333, 0.5, 0.3433], ["H", 0.5, 0.8333, 0.3433], ["H", 0.5, 0.3333, 0.3433], ["H", 0.6667, 0.6667, 0.3433], ["H", 0.8333, 0.0, 0.3433], ["H", 0.6667, 0.1667, 0.3433], ["H", 0.8333, 0.5, 0.3433], ["H", 0.0, 0.8333, 0.3433], ["H", 0.0, 0.3333, 0.3433], ["Si", 0.0024, 0.5049, 0.9998], ["Si", 0.1681, 0.8381, 0.0013], ["Si", 0.0006, 0.0037, 0.9994], ["Si", 0.168, 0.3393, 1.0], ["Si", 0.3352, 0.6739, 0.0013], ["Si", 0.3355, 0.1736, 0.9994], ["Si", 0.5022, 0.5069, 0.0004], ["Si", 0.6708, 0.8392, 0.0004], ["Si", 0.502, 0.0098, 0.9983], ["Si", 0.6683, 0.3386, 0.9989], ["Si", 0.8367, 0.6732, 0.9989], ["Si", 0.8355, 0.1716, 0.9987], ["C", 0.1681, 0.6705, 0.0146], ["C", 0.3352, 0.0069, 0.0136], ["C", 0.1682, 0.1716, 0.013], ["C", 0.3347, 0.5054, 0.0142], ["C", 0.5029, 0.841, 0.0131], ["C", 0.5012, 0.3388, 0.0135], ["C", 0.6687, 0.671, 0.0139], ["C", 0.8353, 0.0053, 0.0138], ["C", 0.6693, 0.172, 0.0132], ["C", 0.8353, 0.5049, 0.0129], ["C", 0.0014, 0.838, 0.0143], ["C", 0.0014, 0.3373, 0.0136], ["Si", 0.1666, 0.6669, 0.0556], ["Si", 0.334, 0.0017, 0.055], ["Si", 0.1669, 0.1673, 0.0548], ["Si", 0.3335, 0.5007, 0.0554], ["Si", 0.5007, 0.8352, 0.0549], ["Si", 0.5002, 0.3342, 0.055], ["Si", 0.6671, 0.6672, 0.0551], ["Si", 0.8336, 0.001, 0.055], ["Si", 0.6672, 0.1675, 0.0546], ["Si", 0.8335, 0.5008, 0.0546], ["Si", 0.9998, 0.834, 0.0552], ["Si", 0.9999, 0.3337, 0.055], ["C", 0.1667, 0.5, 0.069], ["C", 0.3333, 0.8333, 0.069], ["C", 0.1667, 1.0, 0.069], ["C", 0.3333, 0.3333, 0.069], ["C", 0.5, 0.6667, 0.069], ["C", 0.5, 0.1667, 0.069], ["C", 0.6667, 0.5, 0.069], ["C", 0.8333, 0.8333, 0.069], ["C", 0.6667, 1.0, 0.069], ["C", 0.8333, 0.3333, 0.069], ["C", 0.0, 0.6667, 0.069], ["C", 0.0, 0.1667, 0.069], ["Si", 0.1667, 0.5, 0.1106], ["Si", 0.3333, 0.8333, 0.1106], ["Si", 0.1667, 1.0, 0.1106], ["Si", 0.3333, 0.3333, 0.1106], ["Si", 0.5, 0.6667, 0.1106], ["Si", 0.5, 0.1667, 0.1106], ["Si", 0.6667, 0.5, 0.1106], ["Si", 0.8333, 0.8333, 0.1106], ["Si", 0.6667, 1.0, 0.1106], ["Si", 0.8333, 0.3333, 0.1106], ["Si", 0.0, 0.6667, 0.1106], ["Si", 0.0, 0.1667, 0.1106], ["C", 0.1667, 0.6667, 0.1244], ["C", 0.3333, 0.0, 0.1244], ["C", 0.1667, 0.1667, 0.1244], ["C", 0.3333, 0.5, 0.1244], ["C", 0.5, 0.8333, 0.1244], ["C", 0.5, 0.3333, 0.1244], ["C", 0.6667, 0.6667, 0.1244], ["C", 0.8333, 0.0, 0.1244], ["C", 0.6667, 0.1667, 0.1244], ["C", 0.8333, 0.5, 0.1244], ["C", 0.0, 0.8333, 0.1244], ["C", 0.0, 0.3333, 0.1244], ["Si", 0.1667, 0.6667, 0.1659], ["Si", 0.3333, 0.0, 0.1659], ["Si", 0.1667, 0.1667, 0.1659], ["Si", 0.3333, 0.5, 0.1659], ["Si", 0.5, 0.8333, 0.1659], ["Si", 0.5, 0.3333, 0.1659], ["Si", 0.6667, 0.6667, 0.1659], ["Si", 0.8333, 0.0, 0.1659], ["Si", 0.6667, 0.1667, 0.1659], ["Si", 0.8333, 0.5, 0.1659], ["Si", 0.0, 0.8333, 0.1659], ["Si", 0.0, 0.3333, 0.1659], ["C", 1.0, 0.5, 0.1796], ["C", 0.1667, 0.8333, 0.1796], ["C", 0.0, 0.0, 0.1796], ["C", 0.1667, 0.3333, 0.1796], ["C", 0.3333, 0.6667, 0.1796], ["C", 0.3333, 0.1667, 0.1796], ["C", 0.5, 0.5, 0.1796], ["C", 0.6667, 0.8333, 0.1796], ["C", 0.5, 1.0, 0.1796], ["C", 0.6667, 0.3333, 0.1796], ["C", 0.8333, 0.6667, 0.1796], ["C", 0.8333, 0.1667, 0.1796], ["Si", 1.0, 0.5, 0.2212], ["Si", 0.1667, 0.8333, 0.2212], ["Si", 0.0, 0.0, 0.2212], ["Si", 0.1667, 0.3333, 0.2212], ["Si", 0.3333, 0.6667, 0.2212], ["Si", 0.3333, 0.1667, 0.2212], ["Si", 0.5, 0.5, 0.2212], ["Si", 0.6667, 0.8333, 0.2212], ["Si", 0.5, 1.0, 0.2212], ["Si", 0.6667, 0.3333, 0.2212], ["Si", 0.8333, 0.6667, 0.2212], ["Si", 0.8333, 0.1667, 0.2212], ["C", 0.1667, 0.6667, 0.235], ["C", 0.3333, 0.0, 0.235], ["C", 0.1667, 0.1667, 0.235], ["C", 0.3333, 0.5, 0.235], ["C", 0.5, 0.8333, 0.235], ["C", 0.5, 0.3333, 0.235], ["C", 0.6667, 0.6667, 0.235], ["C", 0.8333, 0.0, 0.235], ["C", 0.6667, 0.1667, 0.235], ["C", 0.8333, 0.5, 0.235], ["C", 0.0, 0.8333, 0.235], ["C", 0.0, 0.3333, 0.235], ["H", 0.1667, 0.6667, 0.2585], ["H", 0.3333, 0.0, 0.2585], ["H", 0.1667, 0.1667, 0.2585], ["H", 0.3333, 0.5, 0.2585], ["H", 0.5, 0.8333, 0.2585], ["H", 0.5, 0.3333, 0.2585], ["H", 0.6667, 0.6667, 0.2585], ["H", 0.8333, 0.0, 0.2585], ["H", 0.6667, 0.1667, 0.2585], ["H", 0.8333, 0.5, 0.2585], ["H", 0.0, 0.8333, 0.2585], ["H", 0.0, 0.3333, 0.2585], ["Sn", 0.5415, 0.4706, 0.6823], ["O", 0.6805, 0.7124, 0.9115], ["O", 0.8405, 0.6901, 0.9637], ["O", 0.5243, 0.5048, 0.6392], ["Sn", 0.6654, 0.8618, 0.8823], ["Sn", 0.1811, 0.8334, 0.7779], ["O", 0.8325, 0.5113, 0.8191], ["O", 0.6624, 0.341, 0.9636], ["Sn", 0.1418, 0.5993, 0.7192], ["O", 0.1439, 0.322, 0.6379], ["O", 0.0413, 0.8759, 0.9106], ["O", 0.209, 0.1067, 0.7056], ["O", 0.337, 0.3952, 0.6875], ["O", 0.2654, 0.7659, 0.748], ["Hf", 0.405, 0.3228, 0.8689], ["O", 0.1535, 0.6639, 0.8052], ["O", 0.9347, 0.5765, 0.7125], ["O", 0.4903, 0.3404, 0.911], ["O", 0.0088, 0.0136, 0.6365], ["Sn", 0.2179, 0.891, 0.9267], ["O", 0.9266, 0.2094, 0.8655], ["O", 0.1642, 0.8256, 0.9662], ["O", 0.9572, 0.8773, 0.688], ["O", 0.1695, 0.6978, 0.9093], ["O", 0.29, 0.4826, 0.7964], ["O", 0.0999, 0.4369, 0.6941], ["O", 0.3084, 0.987, 0.8056], ["Hf", 0.3319, 0.8148, 0.6652], ["O", 0.2785, 0.3339, 0.7485], ["Hf", 0.8754, 0.8445, 0.9344], ["Sn", 0.4584, 0.9925, 0.836], ["O", 0.3366, 0.5289, 0.9201], ["O", 0.785, 0.2439, 0.6918], ["O", 0.677, 0.8365, 0.9644], ["Sn", 0.6546, 0.8341, 0.7841], ["O", 0.208, 0.2359, 0.8468], ["O", 0.8272, 0.1594, 0.6373], ["Sn", 0.5161, 0.6983, 0.9377], ["O", 0.5858, 0.4386, 0.8424], ["O", 0.8916, 0.6091, 0.8774], ["O", 0.6348, 0.6336, 0.7917], ["O", 0.0099, 0.507, 0.9641], ["O", 0.809, 0.9958, 0.8051], ["O", 0.4576, 0.31, 0.7804], ["Sn", 0.4517, 0.5098, 0.7667], ["Hf", 0.9572, 0.6981, 0.673], ["O", 0.3824, 0.1345, 0.8509], ["O", 0.7127, 0.9387, 0.6972], ["Hf", 0.3831, 0.1964, 0.7368], ["O", 0.696, 0.2056, 0.9097], ["O", 0.0413, 0.3795, 0.9101], ["O", 0.1184, 0.5248, 0.8533], ["O", 0.6659, 0.3241, 0.6392], ["O", 0.3596, 0.7141, 0.7011], ["O", 0.0491, 0.8414, 0.8399], ["Sn", 0.1375, 0.3576, 0.8718], ["O", 0.9939, 0.0003, 0.964], ["Sn", 0.7895, 0.5988, 0.7384], ["Sn", 0.2017, 0.2096, 0.6687], ["Sn", 0.8383, 0.9511, 0.6641], ["O", 0.834, 0.8095, 0.7455], ["Sn", 0.3323, 0.3442, 0.9374], ["O", 0.4931, 0.5138, 0.9639], ["O", 0.6389, 0.0071, 0.8565], ["O", 0.9872, 0.1519, 0.6827], ["O", 0.6358, 0.1787, 0.817], ["O", 0.491, 0.0029, 0.6377], ["O", 0.4526, 0.0634, 0.7438], ["O", 0.3525, 0.5031, 0.8588], ["O", 0.1627, 0.8212, 0.6386], ["Sn", 0.5892, 0.1702, 0.6697], ["Sn", 0.0209, 0.9732, 0.7294], ["O", 0.5061, 0.8306, 0.9083], ["Sn", 0.7795, 0.6347, 0.8463], ["Hf", 0.4695, 0.8843, 0.7308], ["Sn", 0.9645, 0.5007, 0.7865], ["O", 0.849, 0.6782, 0.6363], ["O", 0.9562, 0.3112, 0.8022], ["Sn", 0.9734, 0.3275, 0.6629], ["O", 0.8421, 0.1758, 0.9631], ["O", 0.069, 0.4525, 0.7545], ["Sn", 0.1662, 0.5424, 0.937], ["O", 0.565, 0.4836, 0.7327], ["O", 0.9814, 0.1362, 0.7436], ["O", 0.3425, 0.1868, 0.9626], ["O", 0.1761, 0.3513, 0.9637], ["O", 0.4999, 0.719, 0.7538], ["O", 0.7153, 0.7768, 0.8486], ["O", 0.3791, 0.0505, 0.9087], ["Sn", 0.6316, 0.36, 0.8033], ["O", 0.3216, 0.1698, 0.6394], ["O", 0.4953, 0.0223, 0.9629], ["Sn", 0.814, 0.1164, 0.7212], ["Sn", 0.3096, 0.629, 0.8281], ["O", 0.6689, 0.0015, 0.7525], ["Sn", 0.809, 0.1476, 0.8291], ["Sn", 0.1773, 0.0543, 0.8277], ["O", 0.4788, 0.8201, 0.811], ["Sn", 0.5379, 0.1922, 0.9344], ["O", 0.1566, 0.7605, 0.6902], ["O", 0.5124, 0.2698, 0.6955], ["O", 0.9869, 0.4956, 0.6392], ["O", 0.1009, 0.1164, 0.7949], ["O", 0.336, 0.6759, 0.6373], ["O", 0.4793, 0.9848, 0.6912], ["Hf", 0.8588, 0.1894, 0.92], ["O", 0.6752, 0.8384, 0.6374], ["O", 0.9789, 0.6836, 0.7676], ["O", 0.3387, 0.6809, 0.9647], ["O", 0.3106, 0.8041, 0.8549], ["Sn", 0.1139, 0.2931, 0.7763], ["O", 0.2246, 0.2641, 0.8997], ["O", 0.8345, 0.9961, 0.9089], ["Sn", 0.0959, 0.6996, 0.8656], ["O", 0.7443, 0.6075, 0.6906], ["O", 0.7608, 0.4186, 0.7656], ["O", 0.1838, 0.9946, 0.7538]]}, "structure_after_r2scan": {"lattice_angstrom": [[9.228, 5.328, 0.0], [-9.228, 5.328, 0.0], [0.0, 0.0, 45.535]], "sites_fractional": [["Si", 0.9952, 0.4977, 0.6031], ["Si", 0.163, 0.8267, 0.6034], ["Si", 0.0, 0.9995, 0.6012], ["Si", 0.1627, 0.3291, 0.6019], ["Si", 0.3311, 0.6627, 0.6017], ["Si", 0.3285, 0.1638, 0.6023], ["Si", 0.4999, 0.4992, 0.6019], ["Si", 0.6637, 0.8319, 0.6012], ["Si", 0.4937, 0.9956, 0.6007], ["Si", 0.661, 0.3298, 0.602], ["Si", 0.8312, 0.6691, 0.6016], ["Si", 0.8271, 0.1645, 0.6015], ["C", 0.1625, 0.6615, 0.5885], ["C", 0.3278, 0.9964, 0.5886], ["C", 0.1645, 0.1652, 0.5878], ["C", 0.3308, 0.496, 0.5887], ["C", 0.4971, 0.8311, 0.5877], ["C", 0.4967, 0.3305, 0.5883], ["C", 0.6649, 0.6661, 0.5876], ["C", 0.8323, 0.0002, 0.5883], ["C", 0.6618, 0.1641, 0.5881], ["C", 0.8295, 0.4989, 0.5894], ["C", 0.9996, 0.8324, 0.5882], ["C", 0.9961, 0.332, 0.589], ["Si", 0.1655, 0.6655, 0.547], ["Si", 0.3317, 0.999, 0.5469], ["Si", 0.1665, 0.1664, 0.5464], ["Si", 0.3328, 0.4991, 0.5469], ["Si", 0.4994, 0.8327, 0.5464], ["Si", 0.4993, 0.3326, 0.5468], ["Si", 0.6664, 0.6665, 0.5465], ["Si", 0.8333, 0.0002, 0.5466], ["Si", 0.6656, 0.1661, 0.5465], ["Si", 0.8327, 0.5, 0.547], ["Si", 0.0004, 0.8333, 0.5467], ["Si", 0.9996, 0.3335, 0.5469], ["C", 0.1667, 0.5, 0.5328], ["C", 0.3333, 0.8333, 0.5328], ["C", 0.1667, 1.0, 0.5328], ["C", 0.3333, 0.3333, 0.5328], ["C", 0.5, 0.6667, 0.5328], ["C", 0.5, 0.1667, 0.5328], ["C", 0.6667, 0.5, 0.5328], ["C", 0.8333, 0.8333, 0.5328], ["C", 0.6667, 1.0, 0.5328], ["C", 0.8333, 0.3333, 0.5328], ["C", 0.0, 0.6667, 0.5328], ["C", 0.0, 0.1667, 0.5328], ["Si", 0.1667, 0.5, 0.4912], ["Si", 0.3333, 0.8333, 0.4912], ["Si", 0.1667, 1.0, 0.4912], ["Si", 0.3333, 0.3333, 0.4912], ["Si", 0.5, 0.6667, 0.4912], ["Si", 0.5, 0.1667, 0.4912], ["Si", 0.6667, 0.5, 0.4912], ["Si", 0.8333, 0.8333, 0.4912], ["Si", 0.6667, 1.0, 0.4912], ["Si", 0.8333, 0.3333, 0.4912], ["Si", 0.0, 0.6667, 0.4912], ["Si", 0.0, 0.1667, 0.4912], ["C", 0.1667, 0.6667, 0.4774], ["C", 0.3333, 0.0, 0.4774], ["C", 0.1667, 0.1667, 0.4774], ["C", 0.3333, 0.5, 0.4774], ["C", 0.5, 0.8333, 0.4774], ["C", 0.5, 0.3333, 0.4774], ["C", 0.6667, 0.6667, 0.4774], ["C", 0.8333, 0.0, 0.4774], ["C", 0.6667, 0.1667, 0.4774], ["C", 0.8333, 0.5, 0.4774], ["C", 0.0, 0.8333, 0.4774], ["C", 0.0, 0.3333, 0.4774], ["Si", 0.1667, 0.6667, 0.4359], ["Si", 0.3333, 0.0, 0.4359], ["Si", 0.1667, 0.1667, 0.4359], ["Si", 0.3333, 0.5, 0.4359], ["Si", 0.5, 0.8333, 0.4359], ["Si", 0.5, 0.3333, 0.4359], ["Si", 0.6667, 0.6667, 0.4359], ["Si", 0.8333, 0.0, 0.4359], ["Si", 0.6667, 0.1667, 0.4359], ["Si", 0.8333, 0.5, 0.4359], ["Si", 0.0, 0.8333, 0.4359], ["Si", 0.0, 0.3333, 0.4359], ["C", 1.0, 0.5, 0.4222], ["C", 0.1667, 0.8333, 0.4222], ["C", 0.0, 0.0, 0.4222], ["C", 0.1667, 0.3333, 0.4222], ["C", 0.3333, 0.6667, 0.4222], ["C", 0.3333, 0.1667, 0.4222], ["C", 0.5, 0.5, 0.4222], ["C", 0.6667, 0.8333, 0.4222], ["C", 0.5, 1.0, 0.4222], ["C", 0.6667, 0.3333, 0.4222], ["C", 0.8333, 0.6667, 0.4222], ["C", 0.8333, 0.1667, 0.4222], ["Si", 1.0, 0.5, 0.3806], ["Si", 0.1667, 0.8333, 0.3806], ["Si", 0.0, 0.0, 0.3806], ["Si", 0.1667, 0.3333, 0.3806], ["Si", 0.3333, 0.6667, 0.3806], ["Si", 0.3333, 0.1667, 0.3806], ["Si", 0.5, 0.5, 0.3806], ["Si", 0.6667, 0.8333, 0.3806], ["Si", 0.5, 1.0, 0.3806], ["Si", 0.6667, 0.3333, 0.3806], ["Si", 0.8333, 0.6667, 0.3806], ["Si", 0.8333, 0.1667, 0.3806], ["C", 0.1667, 0.6667, 0.3668], ["C", 0.3333, 0.0, 0.3668], ["C", 0.1667, 0.1667, 0.3668], ["C", 0.3333, 0.5, 0.3668], ["C", 0.5, 0.8333, 0.3668], ["C", 0.5, 0.3333, 0.3668], ["C", 0.6667, 0.6667, 0.3668], ["C", 0.8333, 0.0, 0.3668], ["C", 0.6667, 0.1667, 0.3668], ["C", 0.8333, 0.5, 0.3668], ["C", 0.0, 0.8333, 0.3668], ["C", 0.0, 0.3333, 0.3668], ["H", 0.1667, 0.6667, 0.3433], ["H", 0.3333, 0.0, 0.3433], ["H", 0.1667, 0.1667, 0.3433], ["H", 0.3333, 0.5, 0.3433], ["H", 0.5, 0.8333, 0.3433], ["H", 0.5, 0.3333, 0.3433], ["H", 0.6667, 0.6667, 0.3433], ["H", 0.8333, 0.0, 0.3433], ["H", 0.6667, 0.1667, 0.3433], ["H", 0.8333, 0.5, 0.3433], ["H", 0.0, 0.8333, 0.3433], ["H", 0.0, 0.3333, 0.3433], ["Si", 0.0026, 0.5018, 0.9991], ["Si", 0.169, 0.8362, 0.0001], ["Si", 0.0001, 0.0008, 0.9995], ["Si", 0.1681, 0.3359, 0.0002], ["Si", 0.3336, 0.6696, 0.0009], ["Si", 0.3357, 0.1698, 0.0002], ["Si", 0.5021, 0.5036, 0.0011], ["Si", 0.67, 0.8357, 0.0007], ["Si", 0.5014, 0.0043, 0.999], ["Si", 0.6695, 0.3359, 0.9999], ["Si", 0.8363, 0.6694, 0.9996], ["Si", 0.8346, 0.1679, 0.9992], ["C", 0.1676, 0.6686, 0.0138], ["C", 0.335, 0.0031, 0.0136], ["C", 0.1679, 0.1686, 0.013], ["C", 0.3342, 0.5026, 0.0142], ["C", 0.5015, 0.8364, 0.013], ["C", 0.5017, 0.3362, 0.0138], ["C", 0.6687, 0.6684, 0.0141], ["C", 0.8348, 0.0023, 0.0138], ["C", 0.6686, 0.1682, 0.0135], ["C", 0.8364, 0.5024, 0.013], ["C", 0.0025, 0.8358, 0.0138], ["C", 0.0013, 0.3347, 0.0132], ["Si", 0.1664, 0.6667, 0.0552], ["Si", 0.3336, 0.0007, 0.0551], ["Si", 0.1667, 0.1667, 0.0549], ["Si", 0.3332, 0.5003, 0.0555], ["Si", 0.5003, 0.8341, 0.055], ["Si", 0.5003, 0.3338, 0.0553], ["Si", 0.6671, 0.6668, 0.0553], ["Si", 0.8335, 0.0004, 0.0551], ["Si", 0.667, 0.1666, 0.0549], ["Si", 0.8341, 0.5004, 0.0548], ["Si", 0.0004, 0.8337, 0.0551], ["Si", 1.0, 0.3334, 0.0549], ["C", 0.1667, 0.5, 0.069], ["C", 0.3333, 0.8333, 0.069], ["C", 0.1667, 1.0, 0.069], ["C", 0.3333, 0.3333, 0.069], ["C", 0.5, 0.6667, 0.069], ["C", 0.5, 0.1667, 0.069], ["C", 0.6667, 0.5, 0.069], ["C", 0.8333, 0.8333, 0.069], ["C", 0.6667, 1.0, 0.069], ["C", 0.8333, 0.3333, 0.069], ["C", 0.0, 0.6667, 0.069], ["C", 0.0, 0.1667, 0.069], ["Si", 0.1667, 0.5, 0.1106], ["Si", 0.3333, 0.8333, 0.1106], ["Si", 0.1667, 1.0, 0.1106], ["Si", 0.3333, 0.3333, 0.1106], ["Si", 0.5, 0.6667, 0.1106], ["Si", 0.5, 0.1667, 0.1106], ["Si", 0.6667, 0.5, 0.1106], ["Si", 0.8333, 0.8333, 0.1106], ["Si", 0.6667, 1.0, 0.1106], ["Si", 0.8333, 0.3333, 0.1106], ["Si", 0.0, 0.6667, 0.1106], ["Si", 0.0, 0.1667, 0.1106], ["C", 0.1667, 0.6667, 0.1244], ["C", 0.3333, 0.0, 0.1244], ["C", 0.1667, 0.1667, 0.1244], ["C", 0.3333, 0.5, 0.1244], ["C", 0.5, 0.8333, 0.1244], ["C", 0.5, 0.3333, 0.1244], ["C", 0.6667, 0.6667, 0.1244], ["C", 0.8333, 0.0, 0.1244], ["C", 0.6667, 0.1667, 0.1244], ["C", 0.8333, 0.5, 0.1244], ["C", 0.0, 0.8333, 0.1244], ["C", 0.0, 0.3333, 0.1244], ["Si", 0.1667, 0.6667, 0.1659], ["Si", 0.3333, 0.0, 0.1659], ["Si", 0.1667, 0.1667, 0.1659], ["Si", 0.3333, 0.5, 0.1659], ["Si", 0.5, 0.8333, 0.1659], ["Si", 0.5, 0.3333, 0.1659], ["Si", 0.6667, 0.6667, 0.1659], ["Si", 0.8333, 0.0, 0.1659], ["Si", 0.6667, 0.1667, 0.1659], ["Si", 0.8333, 0.5, 0.1659], ["Si", 0.0, 0.8333, 0.1659], ["Si", 0.0, 0.3333, 0.1659], ["C", 1.0, 0.5, 0.1796], ["C", 0.1667, 0.8333, 0.1796], ["C", 0.0, 0.0, 0.1796], ["C", 0.1667, 0.3333, 0.1796], ["C", 0.3333, 0.6667, 0.1796], ["C", 0.3333, 0.1667, 0.1796], ["C", 0.5, 0.5, 0.1796], ["C", 0.6667, 0.8333, 0.1796], ["C", 0.5, 1.0, 0.1796], ["C", 0.6667, 0.3333, 0.1796], ["C", 0.8333, 0.6667, 0.1796], ["C", 0.8333, 0.1667, 0.1796], ["Si", 1.0, 0.5, 0.2212], ["Si", 0.1667, 0.8333, 0.2212], ["Si", 0.0, 0.0, 0.2212], ["Si", 0.1667, 0.3333, 0.2212], ["Si", 0.3333, 0.6667, 0.2212], ["Si", 0.3333, 0.1667, 0.2212], ["Si", 0.5, 0.5, 0.2212], ["Si", 0.6667, 0.8333, 0.2212], ["Si", 0.5, 1.0, 0.2212], ["Si", 0.6667, 0.3333, 0.2212], ["Si", 0.8333, 0.6667, 0.2212], ["Si", 0.8333, 0.1667, 0.2212], ["C", 0.1667, 0.6667, 0.235], ["C", 0.3333, 0.0, 0.235], ["C", 0.1667, 0.1667, 0.235], ["C", 0.3333, 0.5, 0.235], ["C", 0.5, 0.8333, 0.235], ["C", 0.5, 0.3333, 0.235], ["C", 0.6667, 0.6667, 0.235], ["C", 0.8333, 0.0, 0.235], ["C", 0.6667, 0.1667, 0.235], ["C", 0.8333, 0.5, 0.235], ["C", 0.0, 0.8333, 0.235], ["C", 0.0, 0.3333, 0.235], ["H", 0.1667, 0.6667, 0.2585], ["H", 0.3333, 0.0, 0.2585], ["H", 0.1667, 0.1667, 0.2585], ["H", 0.3333, 0.5, 0.2585], ["H", 0.5, 0.8333, 0.2585], ["H", 0.5, 0.3333, 0.2585], ["H", 0.6667, 0.6667, 0.2585], ["H", 0.8333, 0.0, 0.2585], ["H", 0.6667, 0.1667, 0.2585], ["H", 0.8333, 0.5, 0.2585], ["H", 0.0, 0.8333, 0.2585], ["H", 0.0, 0.3333, 0.2585], ["Sn", 0.552, 0.4084, 0.6688], ["O", 0.6738, 0.6924, 0.9141], ["O", 0.8398, 0.6815, 0.9643], ["O", 0.5118, 0.5063, 0.6373], ["Sn", 0.6605, 0.8277, 0.883], ["Sn", 0.1523, 0.7807, 0.7837], ["O", 0.8168, 0.45, 0.8191], ["O", 0.6689, 0.3356, 0.9646], ["Sn", 0.1533, 0.5793, 0.7215], ["O", 0.1431, 0.309, 0.638], ["O", 0.0321, 0.8618, 0.9101], ["O", 0.1902, 0.0601, 0.7045], ["O", 0.3587, 0.3302, 0.6884], ["O", 0.2618, 0.7339, 0.7526], ["Hf", 0.4025, 0.2234, 0.8759], ["O", 0.1306, 0.602, 0.8069], ["O", 0.9387, 0.5329, 0.7104], ["O", 0.501, 0.3282, 0.9148], ["O", 0.0045, 0.0012, 0.6379], ["Sn", 0.2067, 0.8669, 0.9233], ["O", 0.9406, 0.1692, 0.8625], ["O", 0.1721, 0.8319, 0.9645], ["O", 0.9601, 0.8218, 0.6883], ["O", 0.1588, 0.6733, 0.9065], ["O", 0.2787, 0.4364, 0.795], ["O", 0.1418, 0.4565, 0.6885], ["O", 0.3469, 0.951, 0.7975], ["Hf", 0.3407, 0.7999, 0.6669], ["O", 0.2828, 0.292, 0.748], ["Hf", 0.8723, 0.8344, 0.9358], ["Sn", 0.4671, 0.9357, 0.8311], ["O", 0.3366, 0.5146, 0.9193], ["O", 0.8001, 0.2231, 0.6939], ["O", 0.6743, 0.831, 0.9645], ["Sn", 0.652, 0.7718, 0.7849], ["O", 0.2273, 0.1722, 0.8515], ["O", 0.8138, 0.1743, 0.6382], ["Sn", 0.51, 0.6884, 0.9389], ["O", 0.5756, 0.3632, 0.8479], ["O", 0.8993, 0.6199, 0.8685], ["O", 0.6413, 0.5786, 0.7997], ["O", 0.0113, 0.502, 0.9631], ["O", 0.8119, 0.9425, 0.8009], ["O", 0.4317, 0.2555, 0.7915], ["Sn", 0.4511, 0.4489, 0.7723], ["Hf", 0.9665, 0.6474, 0.6714], ["O", 0.4022, 0.0724, 0.8478], ["O", 0.7442, 0.8852, 0.697], ["Hf", 0.3869, 0.198, 0.7246], ["O", 0.6866, 0.1858, 0.9103], ["O", 0.0411, 0.3449, 0.9097], ["O", 0.1086, 0.4779, 0.8545], ["O", 0.6505, 0.3188, 0.6389], ["O", 0.3676, 0.7092, 0.7042], ["O", 0.096, 0.8305, 0.8254], ["Sn", 0.1479, 0.3143, 0.8716], ["O", 0.9914, 0.995, 0.9639], ["Sn", 0.7808, 0.5358, 0.7363], ["Sn", 0.1822, 0.1697, 0.6678], ["Sn", 0.826, 0.8531, 0.6618], ["O", 0.817, 0.7412, 0.7451], ["Sn", 0.3396, 0.3386, 0.9385], ["O", 0.494, 0.5089, 0.9644], ["O", 0.6482, 0.9671, 0.8542], ["O", 0.9937, 0.1464, 0.6838], ["O", 0.6475, 0.1198, 0.8125], ["O", 0.486, 0.9914, 0.6371], ["O", 0.4288, 0.0495, 0.738], ["O", 0.3452, 0.4644, 0.8562], ["O", 0.16, 0.8061, 0.6393], ["Sn", 0.6262, 0.1441, 0.666], ["Sn", 0.0053, 0.9117, 0.7303], ["O", 0.5023, 0.8146, 0.9076], ["Sn", 0.7345, 0.5707, 0.8417], ["Hf", 0.4592, 0.8847, 0.7331], ["Sn", 0.9465, 0.4406, 0.7853], ["O", 0.84, 0.6858, 0.638], ["O", 0.9509, 0.2612, 0.7992], ["Sn", 0.9859, 0.3169, 0.665], ["O", 0.8385, 0.1674, 0.9633], ["O", 0.0637, 0.4074, 0.7519], ["Sn", 0.1597, 0.5183, 0.9357], ["O", 0.5603, 0.4125, 0.739], ["O", 0.9735, 0.0817, 0.743], ["O", 0.3459, 0.1804, 0.9634], ["O", 0.1782, 0.3456, 0.9635], ["O", 0.5062, 0.6476, 0.7565], ["O", 0.6943, 0.7282, 0.8502], ["O", 0.3701, 0.0487, 0.9084], ["Sn", 0.6219, 0.29, 0.8049], ["O", 0.3223, 0.1667, 0.6382], ["O", 0.4963, 0.0096, 0.9631], ["Sn", 0.816, 0.0686, 0.7174], ["Sn", 0.2983, 0.5775, 0.8275], ["O", 0.661, 0.9667, 0.748], ["Sn", 0.8233, 0.0957, 0.8267], ["Sn", 0.2348, 0.0559, 0.8171], ["O", 0.4784, 0.7633, 0.8099], ["Sn", 0.5387, 0.1806, 0.9377], ["O", 0.1602, 0.7391, 0.6913], ["O", 0.5325, 0.2319, 0.69], ["O", 0.9793, 0.4888, 0.6404], ["O", 0.1011, 0.1094, 0.7993], ["O", 0.3355, 0.6665, 0.6371], ["O", 0.5184, 0.9626, 0.69], ["Hf", 0.8501, 0.1679, 0.9208], ["O", 0.6689, 0.838, 0.6368], ["O", 0.967, 0.6188, 0.7653], ["O", 0.3335, 0.6696, 0.9638], ["O", 0.3097, 0.7572, 0.8519], ["Sn", 0.1086, 0.2549, 0.7721], ["O", 0.2339, 0.2357, 0.9019], ["O", 0.8255, 0.9765, 0.9091], ["Sn", 0.0921, 0.6587, 0.8585], ["O", 0.7354, 0.547, 0.6885], ["O", 0.7458, 0.3531, 0.7655], ["O", 0.1433, 0.9345, 0.7604]]}, "definitions": "The barrier for holes is the channel's valence edge less the insulator's, and that for electrons is the insulator's conduction edge less the channel's. By our own rule, the glass's valence edge passes over one filled level for every 20 anions, which in oxides usually puts it 0.2 to 0.7 eV under the highest, and with nitrogen can put it further. Its conduction edge passes over up to as many empty levels that are spread over fewer than ten atoms.", "run_times": ["r²SCAN and HSE06 on the channel's crystal (8 atoms): 8 s on 16 vCPUs (Intel Xeon).", "melt, quench and vibrations of the glass with PET-MAD, 6 runs (105 atoms): 2,421 to 2,535 s each on 4 vCPUs (AMD EPYC).", "r²SCAN relaxation of the glass in the DFT code, 6 runs (105 atoms): 154 to 639 s each on 16 vCPUs (AMD EPYC, Intel Xeon).", "levels of the glass in the DFT code, once with HSE06 and twice with dielectric-dependent PBE0, 6 runs (105 atoms): 308 to 719 s each on 16 vCPUs (AMD EPYC, Intel Xeon).", "melt and quench of the insulator on the channel with PET-MAD, 10 runs (285 atoms): 1,310 to 2,521 s each on 16 vCPUs (AMD EPYC).", "r²SCAN relaxation of the stack in the DFT code, 10 runs (381 atoms): 249 to 688 s each on 16 vCPUs (AMD EPYC, Intel Xeon)."]}